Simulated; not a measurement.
{"title": "Selective deposition: HfCl₄ [hafnium tetrachloride] on a layer of the inhibitor SiMe₃(NMe₂) [(dimethylamino)trimethylsilane] on amorphous InGaZnO₄ with 6.9 OH per nm²", "layer": {"each_molecule_binds_by": "SiMe₃(NMe₂) + H* → SiC₃H₉* + C₂H₇N", "molecules_in_the_full_cell": 4, "molecules_per_nm2": 3.4, "note": "The layer is taken as given here, whether or not it would form and last at a process's temperature."}, "notation": "A star marks what is bound to the surface, and an inhibitor's group is written as its formula in square brackets.", "series": [{"series": "Selective deposition: HfCl₄ [hafnium tetrachloride] on a layer of SiMe₃(NMe₂) [(dimethylamino)trimethylsilane] on each surface", "what_changes": "the surface"}, {"series": "Selective deposition: each precursor on a layer of SiMe₃(NMe₂) [(dimethylamino)trimethylsilane] on amorphous InGaZnO₄ with 6.9 OH per nm²", "what_changes": "the precursor"}, {"series": "Selective deposition: HfCl₄ [hafnium tetrachloride] on a layer of each inhibitor on amorphous InGaZnO₄ with 6.9 OH per nm²", "what_changes": "the inhibitor"}], "method": {"slab": "The slab was cut from a glass that the learned potential PET-MAD-S 1.6 quenched from the melt, and that r²SCAN+rVV10 relaxed to zero stress. Its lower part is held, and carries three split water molecules. That potential placed the water, and annealed the slab, and r²SCAN+rVV10 then chose among several forms. Learned potentials proposed the layer's packing. For this record DFT relaxed all but the 49 held atoms of the slab's 153 (Ga₁₂In₁₂Zn₁₂Si₄C₁₂H₄₆O₅₅), in a periodic cell of 10.83 by 10.76 Å at 88° (1.16 nm²) that is 32.5 Å high. Those atoms and that height are the full layer's.", "dft": "Plane-wave PAW DFT, with a cutoff of 540 eV (around which the plane waves fade out), the Γ point alone, Gaussian smearing of 0.01 eV and a dipole correction. Each gas is one molecule in a box, at the same cutoff. Structures were converged on r²SCAN+rVV10's own forces, to 0.05 eV/Å, or at worst 0.1, unless a doubt says otherwise, by our optimiser, in which a learned potential only chooses the next point. Each energy is then a single point with a search for lower electronic states, magnetic ones included. The values in HSE06-D3(BJ), optB88-vdW, rev-vdW-DF2 and ωB97M-V are such single points on r²SCAN+rVV10's structures, and not those methods' own minima or saddles.", "search": "The structures were proposed by the potential PET-MAD (PET-MAD-S 1.6, learned from r²SCAN without spin), with D3(BJ) added. For binding, the whole precursor was dropped on the layer from up to 32 starts, and the lowest were briefly annealed with the layer. A reaction's own start counts as bound too, unless the potential's way in to it has a hump that would hinder it. A lower start behind such a hump is noted, or listed as a reaction if it binds by over 1.8 eV. Each search's energies count from the lowest, in DFT, of a few forms of the layer alone, among them any lower one that it had itself made. These reactions were searched, unless a note says otherwise: the sort that is fastest on the clean face and up to two others, at the roomiest places that the layer leaves, and the likeliest of a few sorts of attack on the inhibitor. For each, the precursor was lowered into the layer from up to 32 starts, held with its bonds half made, and annealed. The lowest structures were climbed to saddles, or scanned along those bonds. Where the top was low, the precursor was also drawn back out by stages, to look for a higher point on its way in. DFT then converged the best path's top and its products, but didn't follow the path between them. A saddle has a negative curvature in DFT along the reacting bonds, and may have soft unstable motions besides. Where none was reached, the top is a structure that springs held, without the springs' energy, which can lie above or below the true saddle. Where the way in has a top too, the values are for the one whose free energy at 500 K is estimated to be higher, and each rate takes whichever is higher by its own method and temperature. A second learned potential also annealed some of the best structures, and its structure is used where DFT found that clearly lower. A lower pose or path, or another reaction altogether, may exist.", "states": "All of these are r²SCAN+rVV10's, unless a key names another method. An atom's number is its place in the cell, and a bonded neighbour is any atom within about 1.3 times the sum of the covalent radii, which at a saddle can be a mere contact. Energies count from the surface before the step, with any arriving gas far away. A slab's gap and edges are those of the whole thin slab at its k-points, surface states and underside included, so they aren't the material's own. The dipole is the whole cell's, and is positive where its positive end is on top. The room above a site is the mean distance to the inhibitors' nearest heavy atom from points 1.5, 3 and 4.5 Å above it, each counted up to 6 Å. Positions are those of the precursor and the atoms that hold it, with the vacuum along +z.", "rates": "Rates are by transition-state theory, from each named method's energies on r²SCAN+rVV10's structures, with a value for each temperature. The spread is the range of the methods' logarithms. rev-vdW-DF2 and optB88-vdW are close kin, so their agreement shows little. Gases are ideal, with their translation, rigid rotation, symmetry number and spin. Vibrations from the clean face are r²SCAN+rVV10's harmonic ones for the same sort of state without the inhibitor, so they leave out any entropy that crowding takes. Estimated vibrations come from a rule of ours, which turns a gas's rigid motions into soft vibrations and is fitted to calculated ones, so their prefactors are only typical ones. On 919 calculated states, most of them outside that fit, it misses the free energy's thermal part by 12% on average (about 13-fold in a rate at 280 °C), and by far more with bulky ligands, so it's shifted to match a like calculated state where there is one. Every site is taken to cover 0.2 nm², to match the calculated one, to ignore its neighbours and to trap each molecule that strikes it while it's empty. Desorption follows from that by detailed balance. “At once” marks a constant over kT/h, about 10¹³ s⁻¹, where this theory fails and no spread is given. A reaction's rate is how fast an unreacted site is converted for good, if that were its only reaction. A product can fall back until its by-product leaves, or until a further step uses it up, which is assumed to take a second. Only the time that a site spends unreacted is counted, unless a reaction's note says otherwise, so a rate can exceed that step's. The rate includes the wait for a molecule, so it can't exceed the collisions, and methods that all reach that limit may still differ on the barrier. Tunnelling, other conformers and a weakly bound molecule's free gliding are left out, so the spread isn't the whole error. These are single steps on an ideal face, and not rates of growth. An unbonded top on the way in has a loose molecule's estimate, plus 0.14 eV at 500 K, which is the mean excess of six such tops' own vibrations on oxides."}, "known_errors": ["This method's transition states missed our check against measurements: r²SCAN+rVV10 put 18 of 19, mostly of small molecules on silicon and metals, lower against the gas than experiments do, and was off by 0.38 eV on average (76% of their mean size, or 3.7 decades in a rate at 250 °C), and rev-vdW-DF2 by 0.30 eV (59%). A second check judged r²SCAN+rVV10's mean errors by pass marks that we fixed beforehand. Its measurements are mostly of small molecules, and its desorptions mostly of weakly bound ones, near 200 K. The 55 free-energy barriers to desorption from metals were 22% off, mostly too high, which passes, but is no better than guessing one value for all (rev-vdW-DF2 was 30% off, mostly too low, and misses). Without Au and Ag r²SCAN+rVV10's error is 32%, which would miss. The 31 on bare oxides and graphite were 18% off, which passes (rev-vdW-DF2 was 29% off, and misses). The 20 prefactors of desorption were 1.5 decades off, mostly too high, which only just passes, but is no better than guessing one value for all. The 16 free-energy barriers to a first reaction on metals were 26% off, mostly too low, which misses (rev-vdW-DF2 was 26% off, mostly too low, and misses). The 14 free-energy barriers to a layer's decomposition on metals were 51% off, mostly too high, which misses, and is no better than guessing one value for all (rev-vdW-DF2 was 50% off, and misses). The worst was four times too high, in a perfect layer that left its fragments no free site, and 3 more layers gave no value. The 10 chances that a precursor reacts at a collision were 4.2 decades off, too high in 8, which misses, and is no better than guessing one value for all (rev-vdW-DF2 was 4.0 decades off, too high in 8, and misses). About half of those references are our estimates from the dose that saturates a face, whereas the calculation is for its best site. The 12 chances that H₂ or CH₄ reacts at a collision with a metal were 1.6 decades off, too high in 12, which passes (rev-vdW-DF2 was 1.0 decades off, too high in 10, and passes). The 43 full layers' densities were 27% off, which misses. On metals the outcome was right for 42 of 43 molecules that react on heating, and 18 of 27 that leave whole, which misses. Another 5 of its slowest cases hadn't ended. No rate was checked for a precursor of Mo, Ru or Hf, on a native oxide, or for any precursor on a layer.", "The layer is one packing in a small periodic cell, on an ideal slab, and a missing molecule repeats in every cell. A real layer has a range of gaps, and boundaries and dirt, and can spread aside to make room. A co-reactant can also change it, as by hydrolysing a silane's remaining ligands. So these numbers don't say whether a real film grows. No barrier in a layer has been checked against a measurement.", "Forty cases on layers were searched again, from another seed and with twice the effort. In r²SCAN+rVV10, 76 bound states moved by 0.06 eV on average (5% of the binding), and three were lower by 0.2 to 0.9 eV. 126 reactions' tops moved by 0.15 eV (13% of their mean distance from the gas's level): 12 were lower by 0.2 to 1.3 eV, and 14 higher by 0.2 to 1.0. So the fastest rate at 250 °C moved over a hundredfold on 17 of 75 faces. Both searches share their potentials and their rules for sites, and can miss the same path.", "Outside the rates, energies are electronic ones, extrapolated to no smearing, with no zero-point, thermal or entropy terms and no spin–orbit coupling. They hold for this slab and coverage, and the slab's size wasn't varied for this case.", "These are calculated steps on ideal slabs, and no forecast of whether or where a film grows, even where the methods agree. A rule that we built on such steps called 22 of 50 published cases of selective deposition rightly (44%), where always saying “no selectivity” gets 25.", "The InGaZnO₄ slab isn't in its lowest form. The values here count from the slab as it was prepared, unless they say otherwise."], "doubts": ["This is one patch of 1.2 nm² of one glass, whose sites differ from each other and from other patches'."], "on_the_full_layer": {"the_layer_alone": {"room_above_the_roomiest_site_Å": 2.6, "gap_eV": {"r²SCAN+rVV10": 1.89, "HSE06-D3(BJ)": 3.03}, "band_edges_from_the_vacuum_eV": {"r²SCAN+rVV10": {"highest_filled": -5.84, "lowest_empty": -3.94}, "HSE06-D3(BJ)": {"highest_filled": -6.66, "lowest_empty": -3.63}}, "dipole_e_Å": -0.33}, "binding": {"value": {"quantity": "adsorption energy of the whole precursor, which is negative where it binds", "eV": {"r²SCAN+rVV10": -0.38, "HSE06-D3(BJ)": -0.48, "optB88-vdW": -0.49, "rev-vdW-DF2": -0.33, "ωB97M-V": -0.43}, "agreement": "The slab's 5 methods with dispersion agree on the sign, and span 0.16 eV, or 42% of r²SCAN+rVV10's value."}, "held_by": "no bond or hydrogen bond, going by distances", "shortest_distances_Å": {"its Hf to an inhibitor's H": 2.85}, "height_of_its_Hf_above_the_undisturbed_layer's_highest_heavy_atom_Å": 3.0, "bader_charge_of_the_bound_molecule_e": -0.01}, "reactions": [{"sort": "exchange of its Cl with the face's O–H", "equation": "O–H* + HfCl₄ → O–HfCl₃* + HCl"}, {"sort": "scission of its Hf–Cl bond", "equation": "HfCl₄ → HfCl₃* + Cl*"}, {"sort": "an attack across the Si–O bond that anchors the inhibitor", "equation": "O–[C₃H₉Si]* + HfCl₄ → O–HfCl₃* + [C₃H₉Si]Cl"}], "rates": {"celsius": [150, 250, 350], "gas_pressure_Pa": 10, "log10_collisions_with_a_site_per_second": [4.2, 4.1, 4.1], "the_whole_molecule": {"vibrations": "estimated", "entropy_of_adsorption_J_per_mol_K_at_250_C_and_1_bar": -164, "desorption": {"log10_rate_constant_per_second": {"r²SCAN+rVV10": ["at once", "at once", "at once"], "rev-vdW-DF2": ["at once", "at once", "at once"], "optB88-vdW": [11.9, 12.8, "at once"], "HSE06-D3(BJ)": [12.1, 12.9, "at once"], "ωB97M-V": [12.7, "at once", "at once"]}}, "log10_share_of_sites_taken_if_it_did_not_react": {"r²SCAN+rVV10": [-9.1, -9.8, -10.2], "rev-vdW-DF2": [-9.8, -10.3, -10.7], "optB88-vdW": [-7.8, -8.7, -9.3], "HSE06-D3(BJ)": [-7.9, -8.8, -9.4], "ωB97M-V": [-8.5, -9.3, -9.8], "spread": [2.0, 1.6, 1.4]}}, "reactions": [{"equation": "O–H* + HfCl₄ → O–HfCl₃* + HCl"}, {"equation": "HfCl₄ → HfCl₃* + Cl*"}, {"equation": "O–[C₃H₉Si]* + HfCl₄ → O–HfCl₃* + [C₃H₉Si]Cl, where the inhibitor's group is in square brackets", "vibrations": "estimated", "over_its_transition_state_from_the_bound_molecule": {"log10_prefactor_per_second_at_250_C": 10.7, "log10_rate_constant_per_second": {"r²SCAN+rVV10": [-10.3, -6.3, -3.5], "rev-vdW-DF2": [-11.9, -7.5, -4.6], "optB88-vdW": [-11.8, -7.5, -4.5], "HSE06-D3(BJ)": [-11.0, -6.8, -4.0], "ωB97M-V": [-8.9, -5.1, -2.6], "spread": [3.0, 2.4, 2.0]}}, "log10_rate_per_site_per_second_if_it_were_the_only_reaction": {"r²SCAN+rVV10": [-19.4, -16.0, -13.8], "rev-vdW-DF2": [-21.6, -17.9, -15.3], "optB88-vdW": [-19.5, -16.2, -13.8], "HSE06-D3(BJ)": [-18.9, -15.6, -13.4], "ωB97M-V": [-17.4, -14.4, -12.4], "spread": [4.2, 3.5, 2.9]}}]}}, "on_the_layer_with_one_molecule_missing": {"the_layer_alone": {"room_above_the_roomiest_site_Å": 3.1, "gap_eV": {"r²SCAN+rVV10": 1.85, "HSE06-D3(BJ)": 3.0}, "band_edges_from_the_vacuum_eV": {"r²SCAN+rVV10": {"highest_filled": -5.76, "lowest_empty": -3.91}, "HSE06-D3(BJ)": {"highest_filled": -6.59, "lowest_empty": -3.59}}, "dipole_e_Å": -0.3}, "binding": {"value": {"quantity": "adsorption energy of the whole precursor, which is negative where it binds", "eV": {"r²SCAN+rVV10": -0.51, "HSE06-D3(BJ)": -0.65, "optB88-vdW": -0.65, "rev-vdW-DF2": -0.43, "ωB97M-V": -0.56}, "agreement": "The slab's 5 methods with dispersion agree on the sign, and span 0.22 eV, or 43% of r²SCAN+rVV10's value."}, "held_by": "no bond or hydrogen bond, going by distances", "shortest_distances_Å": {"its Hf to an inhibitor's C": 3.72}, "height_of_its_Hf_above_the_undisturbed_layer's_highest_heavy_atom_Å": 1.5, "bader_charge_of_the_bound_molecule_e": 0.0, "notes_on_the_results": {"doubts": ["The whole precursor binds more strongly once it has entered between the inhibitors, which is listed as a reaction."]}}, "reactions": [{"sort": "exchange of its Cl with the face's O–H", "equation": "O–H* + HfCl₄ → O–HfCl₃* + HCl"}, {"sort": "scission of its Hf–Cl bond", "equation": "HfCl₄ → HfCl₃* + Cl*"}, {"sort": "an attack across the Si–O bond that anchors the inhibitor", "equation": "O–[C₃H₉Si]* + HfCl₄ → O–HfCl₃* + [C₃H₉Si]Cl", "outcome": "DFT converged a saddle, which in the learned potential leads from the whole precursor to the products. On the way in between the inhibitors, the potential found no hump that lay above both its own top of the reaction and a level 1.1 eV under the gas.", "doubts": ["Some of these results are doubtful; see the notes after them."], "values": [{"quantity": "energy of the saddle, from the layer and the gas apart", "eV": {"r²SCAN+rVV10": 0.5, "HSE06-D3(BJ)": 0.45, "optB88-vdW": 0.47, "rev-vdW-DF2": 0.7, "ωB97M-V": 0.35}, "agreement": "The slab's 5 methods with dispersion agree on the sign, and span 0.35 eV, or 70% of r²SCAN+rVV10's value."}, {"quantity": "barrier, from the bound precursor to the saddle", "eV": {"r²SCAN+rVV10": 1.01, "HSE06-D3(BJ)": 1.11, "optB88-vdW": 1.13, "rev-vdW-DF2": 1.14, "ωB97M-V": 0.91}, "agreement": "The slab's 5 methods with dispersion span 0.23 eV, or 23% of r²SCAN+rVV10's value."}, {"quantity": "reaction energy with all the products on the surface, from the layer and the gas apart", "eV": {"r²SCAN+rVV10": -1.02, "HSE06-D3(BJ)": -1.17, "optB88-vdW": -1.04, "rev-vdW-DF2": -0.76, "ωB97M-V": -1.18}, "agreement": "The slab's 5 methods with dispersion agree on the sign, and span 0.42 eV, or 41% of r²SCAN+rVV10's value."}, {"quantity": "reaction energy with its last product in the gas, from the layer and the gas apart", "eV": {"r²SCAN+rVV10": -0.61, "HSE06-D3(BJ)": -0.72, "optB88-vdW": -0.5, "rev-vdW-DF2": -0.53, "ωB97M-V": -0.65}, "agreement": "The slab's 5 methods with dispersion agree on the sign, and span 0.22 eV, or 36% of r²SCAN+rVV10's value."}], "states": [{"state": "the reaction's top", "energy_eV": 0.5, "lengths_Å": {"Si116–Cl143": 2.47, "Hf142–O94": 2.11, "Si116–O94": 2.38, "Hf142–Cl143": 2.59}, "height_of_its_Hf_above_the_undisturbed_layer's_highest_heavy_atom_Å": -1.1, "other_changes_among_the_surface's_own_bonds": "Zn75–O98 parted", "bonded_neighbours_Å": {"O94": "Zn73 1.98, Zn62 1.99, Hf142 2.11", "Si116": "C117 1.85, C121 1.86, C125 1.86, Cl143 2.47", "Hf142": "O94 2.11, O98 2.12, Cl146 2.37, Cl144 2.39, Cl145 2.48, Cl143 2.59", "Cl143": "Si116 2.47, Hf142 2.59"}, "bader_charges_e": {"O94": -1.31, "Si116": 2.82, "Hf142": 2.54, "Cl143": -0.69}, "gap_eV": {"r²SCAN+rVV10": 2.14, "HSE06-D3(BJ)": 3.03}, "dipole_e_Å": -1.09}, {"state": "the products on the surface", "energy_eV": -1.02, "lengths_Å": {"Si116–Cl143": 2.12, "Hf142–O94": 1.93, "Si116–O94": 4.05, "Hf142–Cl143": 3.9}, "height_of_its_Hf_above_the_undisturbed_layer's_highest_heavy_atom_Å": -1.2, "other_changes_among_the_surface's_own_bonds": "Zn75–O98 parted", "bonded_neighbours_Å": {"O94": "Hf142 1.93, Zn62 1.95, Zn73 1.98", "Si116": "C125 1.85, C117 1.85, C121 1.85, Cl143 2.12", "Hf142": "O94 1.93, O98 2.15, Cl146 2.36, Cl144 2.39, Cl145 2.42", "Cl143": "Si116 2.12"}, "bader_charges_e": {"O94": -1.27, "Si116": 2.94, "Hf142": 2.54, "Cl143": -0.8}, "gap_eV": {"r²SCAN+rVV10": 2.15, "HSE06-D3(BJ)": 3.1}, "dipole_e_Å": -0.94}, {"state": "the surface without what leaves", "energy_eV": -0.61, "lengths_Å": {"Hf142–O94": 1.9}, "height_of_its_Hf_above_the_undisturbed_layer's_highest_heavy_atom_Å": -1.2, "other_changes_among_the_surface's_own_bonds": "Zn75–O98 parted", "bonded_neighbours_Å": {"O94": "Hf142 1.90, Zn62 1.95, Zn73 1.95", "Hf142": "O94 1.90, O98 2.16, Cl144 2.37, Cl146 2.39, Cl145 2.44"}, "bader_charges_e": {"O94": -1.26, "Hf142": 2.53}, "gap_eV": {"r²SCAN+rVV10": 2.04, "HSE06-D3(BJ)": 2.99}, "dipole_e_Å": -1.2}], "notes_on_the_results": {"doubts": ["In the surface without what leaves, 1 of the layer's groups had risen over 1.5 Å from the face. Its energy includes that, but no barrier to it was calculated."]}}, {"sort": "the whole precursor's entry between the inhibitors, to bind there", "equation": "HfCl₄ → HfCl₄*, between the inhibitors"}], "rates": {"celsius": [150, 250, 350], "gas_pressure_Pa": 10, "log10_collisions_with_a_site_per_second": [4.2, 4.1, 4.1], "the_whole_molecule": {"vibrations": "estimated", "entropy_of_adsorption_J_per_mol_K_at_250_C_and_1_bar": -164, "desorption": {"log10_prefactor_per_second_at_250_C": 16.5, "arrhenius_activation_energy_eV_at_250_C": {"r²SCAN+rVV10": 0.39, "optB88-vdW": 0.54, "HSE06-D3(BJ)": 0.54, "ωB97M-V": 0.45}, "log10_rate_constant_per_second": {"r²SCAN+rVV10": [11.8, 12.7, "at once"], "rev-vdW-DF2": [12.7, "at once", "at once"], "optB88-vdW": [10.0, 11.3, 12.1], "HSE06-D3(BJ)": [10.0, 11.3, 12.1], "ωB97M-V": [11.1, 12.1, 12.8], "spread": [2.7, null, null]}}, "log10_share_of_sites_taken_if_it_did_not_react": {"r²SCAN+rVV10": [-7.6, -8.6, -9.2], "rev-vdW-DF2": [-8.5, -9.3, -9.8], "optB88-vdW": [-5.9, -7.2, -8.0], "HSE06-D3(BJ)": [-5.8, -7.2, -8.0], "ωB97M-V": [-6.9, -8.0, -8.8], "spread": [2.7, 2.1, 1.8]}}, "reactions": [{"equation": "O–H* + HfCl₄ → O–HfCl₃* + HCl"}, {"equation": "HfCl₄ → HfCl₃* + Cl*"}, {"equation": "O–[C₃H₉Si]* + HfCl₄ → O–HfCl₃* + [C₃H₉Si]Cl, where the inhibitor's group is in square brackets", "vibrations": "estimated", "over_its_transition_state_from_the_bound_molecule": {"log10_prefactor_per_second_at_250_C": 10.7, "log10_rate_constant_per_second": {"r²SCAN+rVV10": [0.0, 2.0, 3.4], "rev-vdW-DF2": [-1.5, 0.8, 2.4], "optB88-vdW": [-1.4, 0.9, 2.5], "HSE06-D3(BJ)": [-1.2, 1.1, 2.6], "ωB97M-V": [1.2, 3.0, 4.2], "spread": [2.7, 2.2, 1.8]}}, "log10_rate_per_site_per_second_if_it_were_the_only_reaction": {"r²SCAN+rVV10": [-7.6, -6.5, -5.8], "rev-vdW-DF2": [-10.0, -8.5, -7.4], "optB88-vdW": [-7.3, -6.2, -5.5], "HSE06-D3(BJ)": [-7.1, -6.1, -5.4], "ωB97M-V": [-5.8, -5.0, -4.5], "spread": [4.2, 3.5, 2.9]}}, {"equation": "HfCl₄ → HfCl₄*, between the inhibitors"}]}}, "run_times": ["annealing of the layer with the learned potential PET-MAD and D3(BJ), 2 runs (141 to 153 atoms): 342 to 558 s each on 16 vCPUs (Intel Xeon).", "search for the precursor's poses on the layer with the learned potential PET-MAD and D3(BJ), 2 runs (146 to 158 atoms): 599 to 725 s each on 16 vCPUs (AMD EPYC, Intel Xeon).", "search for the precursor's reaction in the layer with the learned potential PET-MAD and D3(BJ), 6 runs (146 to 158 atoms): 2,429 to 3,698 s each on 16 vCPUs (AMD EPYC, Intel Xeon).", "r²SCAN+rVV10 relaxation of a molecule in the DFT code, with the learned potential PET-MAD choosing the steps, 4 runs (2 to 14 atoms): 15 to 44 s each on 8 vCPUs (AMD EPYC, Intel Xeon).", "r²SCAN+rVV10 single point of a molecule in the DFT code, with a search for lower electronic states, 4 runs (2 to 14 atoms): 16 to 41 s each on 8 vCPUs (AMD EPYC).", "r²SCAN+rVV10 relaxation, with the learned potential PET-MAD choosing the steps, 25 runs (132 to 158 atoms): 31 to 635 s each on 16 vCPUs (AMD EPYC, Intel Xeon).", "anneals by molecular dynamics, and relaxations with a learned potential, and not DFT, 10 runs (146 to 158 atoms): 130 to 189 s each on one shared H100.", "r²SCAN+rVV10 single point, with a search for lower electronic states, 21 runs (132 to 158 atoms): 71 to 387 s each on 16 vCPUs (AMD EPYC, Intel Xeon).", "r²SCAN+rVV10 held relaxation, with the learned potential PET-MAD choosing the steps, 4 runs (146 to 158 atoms): 57 to 94 s each on 16 vCPUs (AMD EPYC, Intel Xeon).", "r²SCAN+rVV10 search for a saddle in the DFT code, with the learned potential PET-MAD choosing the steps, 6 runs (146 to 158 atoms): 76 to 1,010 s each on 16 vCPUs (AMD EPYC, Intel Xeon).", "rev-vdW-DF2 single point, with a search for lower electronic states, 2 runs (141 to 153 atoms): 51 to 96 s each on 16 vCPUs (AMD EPYC, Intel Xeon).", "optB88-vdW single point, with a search for lower electronic states, 2 runs (141 to 153 atoms): 63 to 150 s each on 16 vCPUs (AMD EPYC, Intel Xeon).", "HSE06-D3(BJ) single point, with a search for lower electronic states, 2 runs (141 to 153 atoms): 267 to 392 s each on 16 vCPUs (AMD EPYC).", "ωB97M-V single point, with a search for lower electronic states, 2 runs (141 to 153 atoms): 881 to 994 s each on 16 vCPUs (Intel Xeon).", "rev-vdW-DF2 single point of a molecule in the DFT code, with a search for lower electronic states, 4 runs (2 to 14 atoms): 15 to 46 s each on 8 vCPUs (AMD EPYC, Intel Xeon).", "optB88-vdW single point of a molecule in the DFT code, with a search for lower electronic states, 4 runs (2 to 14 atoms): 11 to 46 s each on 8 vCPUs (AMD EPYC, Intel Xeon).", "HSE06-D3(BJ) single point of a molecule in the DFT code, with a search for lower electronic states, 4 runs (2 to 14 atoms): 14 to 56 s each on 8 vCPUs (AMD EPYC, Intel Xeon).", "ωB97M-V single point of a molecule in the DFT code, with a search for lower electronic states, 4 runs (2 to 14 atoms): 35 to 143 s each on 8 vCPUs (AMD EPYC, Intel Xeon).", "rev-vdW-DF2 single points on 8 structures in the DFT code, with a search for lower electronic states (158 atoms): 2,219 s on 16 vCPUs (Intel Xeon).", "optB88-vdW single points on 8 structures in the DFT code, with a search for lower electronic states (158 atoms): 1,377 s on 16 vCPUs (Intel Xeon).", "HSE06-D3(BJ) single points on 8 structures in the DFT code, with a search for lower electronic states (158 atoms): 2,144 s on 16 vCPUs (AMD EPYC).", "ωB97M-V single points on 8 structures in the DFT code, with a search for lower electronic states (158 atoms): 16,071 s on 16 vCPUs (Intel Xeon).", "rev-vdW-DF2 single points on 12 structures in the DFT code, with a search for lower electronic states (146 atoms): 1,120 s on 16 vCPUs (Intel Xeon).", "optB88-vdW single points on 12 structures in the DFT code, with a search for lower electronic states (146 atoms): 675 s on 16 vCPUs (AMD EPYC).", "HSE06-D3(BJ) single points on 12 structures in the DFT code, with a search for lower electronic states (146 atoms): 11,065 s on 16 vCPUs (Intel Xeon).", "ωB97M-V single points on 12 structures in the DFT code, with a search for lower electronic states (146 atoms): 9,787 s on 16 vCPUs (AMD EPYC)."]}